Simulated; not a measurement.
{"formula": "PuCl2", "space_group": "P-3m1", "property": "magnetic ordering temperature, exchange couplings and magnons", "method": {"name": "r²SCAN linear response, with a classical Monte Carlo", "program": "The DFT code and UppASD 6.0.2", "known_error": "Our tests had too few crystals with such spins to give its error, but a weak ferromagnet's temperature can be over ten times too high."}, "notes": ["These values belong to the calculated collinear order, which may well not be the real one, and another order would have others.", "The spins are turned slightly, with all the electrons free to relax, and the energy is mapped on E = −Σ J e·e over pairs of unit vectors, so a positive J favours parallel spins.", "The response is on a k-mesh of 1,352 points, with 42 empty bands and a smearing of 0.1 eV.", "The Curie–Weiss temperature is much rougher than an ordering temperature, and can have the wrong sign where couplings compete.", "The remaining notes are on the crystal's structure and ground state.", "A partly filled 5f shell has several states in r²SCAN, and a calculation can end in one that is up to 0.1 eV per atom above the lowest, with another gap and another ranking of the magnetic orders. In our tests, r²SCAN's volumes for metals with moments on plutonium ran from 6% too small to 10% too large. In our tests, r²SCAN put plutonium's dihalides, Pu₂Cl₅ and Pu₂Br₅ 50 to 150 meV per atom below mixtures of the metal and the trihalide. That is doubtful, since a study of the phase diagram of Pu and PuCl₃ found no lower chloride (Los Alamos report LADC-5728).", "The ground state's moments on plutonium are the spins alone, without the orbital moments that spin–orbit coupling brings. The real moments on plutonium, and their order, may be quite different, and in many such metals they vanish.", "DFT can miss strong correlation in the 5f bands of plutonium, so the real states at the Fermi level may be quite different.", "Without a U, r²SCAN+rVV10 can turn an insulating oxide or halide with moments into a metal.", "r²SCAN+rVV10 can give a metal moments that are too large, or that the real one lacks, and can choose the wrong order."], "caution": "Some of these results are doubtful; see the notes after them.", "values": {"curie_temperature_K": null}, "structure": {"cell": {"a": 3.749, "c": 6.481}, "sites": [["Pu", "1a", 0, 0, 0], ["Cl", "2d", "1/3", "2/3", 0.276]], "relaxed_in": "r²SCAN+rVV10", "starting_structure": "a calculated one from the Alexandria database"}, "ground_state": {"method": "r²SCAN+rVV10", "program": "dft", "energy_above_hull_meV_per_atom": 110, "magnetic_order": "ferromagnetic", "kind_of_order_is_decided_in_this_method": false}, "notes_on_the_results": {"notes": ["Because of the f moments of Pu, none of the figures below is given as a value.", "An oxide or a halide without a gap is often a false metal, whose couplings can be far from the real crystal's.", "In this calculation it is a metal. Its spins are Pu 6.00 μB, with what they induce around them. Spin–orbit coupling is left out, and the functional describes the f moments of Pu badly, so what follows may be far from the truth.", "The chief couplings in meV, each with the first atom's number of such neighbours: Pu–Pu +52.3 (6 at 3.75 Å), +1.4 (6 at 6.49 Å), +0.1 (2 at 6.49 Å), +2.3 (6 at 7.49 Å), +0.1 (12 at 7.49 Å).", "All of one atom's couplings add up to: Pu +338 meV. The model fades them out between 7 and 14 Å, and each sum is of the faded ones, though the chief couplings are given whole.", "In the model this order is stable against every small turn, so no spiral, canting or other order lies lower.", "In a classical Monte Carlo (UppASD) it orders at 746 K, against 1310 K in mean field. In one direction its order has next to no stiffness, since its layers or chains are hardly coupled or since couplings cancel, and a lone layer or chain of such spins never quite orders. So the Monte Carlo's figure is only an estimate: the temperature at which the order spreads across the finite sample that was simulated, or across one of its layers. Whether and where the real crystal orders would depend on its anisotropy and on quantum fluctuations, which are left out. The Curie–Weiss temperature is +1310 K.", "Magnons, by UppASD's linear spin-wave theory without anisotropy: their band is 165 meV wide, and the stiffness D of ħω = Dq² is 146 meV Å², the geometric mean of three principal values that run from 14 to 470. That is an exchange stiffness A of 4.5 pJ/m. The higher magnons would be broadened by the electrons' spin flips.", "The remaining notes are on the crystal's structure and ground state.", "Another structure of this formula, one from the Materials Project in space group P4_2/mnm, lies 11 meV per atom below the crystal.", "The magnetic order is undecided, since the lowest states are too close to rank with confidence.", "Spin–orbit coupling takes the ground state's density of states at the Fermi level from 0.30 to 0.16 per eV per atom."]}, "run_times": {"this_property": ["r²SCAN single point (3 atoms, 243 k-points, spin-polarised, light settings): 14 s on 4 vCPUs (Intel Xeon).", "r²SCAN single point with exchange couplings (3 atoms, 1,352 k-points, spin-polarised): 72 s on 16 vCPUs (AMD EPYC).", "UppASD, classical Heisenberg Monte Carlo temperature scan with the model's ground state and spin waves (1 spin and 71 couplings per cell, supercells of some thousands of spins): 30 s on 16 vCPUs (AMD EPYC).", "Together these used 28 vCPU-minutes."]}}